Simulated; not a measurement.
{"formula": "SrNb2O4", "space_group": "Pbcm", "property": "electronic permittivity and Born charges", "method": {"name": "HSE06 perturbation theory, with the ions held, on the structure from r²SCAN", "program": "dft", "known_error": "In our tests of HSE06 on 19 crystals without moments, the electronic permittivity was typically 2% from the measured one, and at worst 35% too low."}, "notes": ["Those differ slightly, which adds to the error of any difference between the runs, and can by itself fail a check.", "The indices and the reflectance, at normal incidence, hold well below the gap and above the vibrations, and the polarisability is by Clausius and Mossotti's relation. A single permittivity is a mean over directions, and the single index and the reflectance follow from the mean electronic permittivity. The principal indices are listed lowest first, and the birefringence is their spread.", "Tensors have x along a and y in the plane of a and b, and a Born tensor is that of the atom at its site's listed position, with a row for each direction of the field. An element's sites are numbered in the structure's order.", "The structure's stability wasn't tested in HSE06.", "The remaining notes are on the crystal's structure and ground state.", "The gap in r²SCAN is typically 20 to 30% too narrow, by our tests."], "caution": "Some of these results are doubtful; see the notes after them.", "values": {"electronic_permittivity": 7.63, "refractive_index": 2.76, "principal_refractive_indices": [1.977, 3.077, 3.086], "birefringence": 1.108, "reflectance_below_the_gap": 0.219, "electronic_polarisability_Å3_per_formula_unit": 15.4, "electronic_permittivity_tensor": [[9.52, 0, 0], [0, 3.91, 0], [0, 0, 9.47]], "born_charges_e": [{"site": "Sr", "mean": 2.78, "tensor": [[2.05, 0.01, 0], [0.02, 4.28, 0], [0, 0, 1.99]]}, {"site": "Nb1", "mean": 2.1, "tensor": [[2.4, 0, 0], [0, 1.3, 0.12], [0, 0.21, 2.61]]}, {"site": "Nb2", "mean": 2.16, "tensor": [[2.69, -0.07, 0], [-0.03, 1.3, 0], [0, 0, 2.5]]}, {"site": "O1", "mean": -1.77, "tensor": [[-1.92, 0.23, 0], [0.25, -1.63, 0], [0, 0, -1.77]]}, {"site": "O2", "mean": -1.72, "tensor": [[-1.88, 0.34, 0], [0.26, -1.6, 0], [0, 0, -1.69]]}, {"site": "O3", "mean": -1.77, "tensor": [[-1.67, -0.04, 0.07], [-0.01, -1.83, 0.03], [0.09, 0.06, -1.82]]}]}, "structure": {"cell": {"a": 5.092, "b": 12.537, "c": 5.879}, "sites": [["Sr", "4d", 0.1987, 0.0036, 0.25], ["Nb", "4c", 0.3454, 0.25, 0], ["Nb", "4d", 0.1572, 0.7472, 0.25], ["O", "4d", 0.4876, 0.6461, 0.25], ["O", "4d", 0.4886, 0.8507, 0.25], ["O", "8e", 0.0093, 0.1445, 0.5044]], "relaxed_in": "r²SCAN", "starting_structure": "a calculated one from the Materials Project"}, "ground_state": {"method": "r²SCAN", "program": "dft", "energy_above_hull_meV_per_atom": 0, "magnetic_order": "none"}, "notes_on_the_results": {"notes": ["The field's k-mesh was a little too coarse. So HSE06's response is corrected by two thirds of the change that r²SCAN shows from that mesh to a converged one, since HSE06's electronic permittivity changed by about that share in our tests. Uncorrected, the mean electronic permittivity is 7.54.", "Where the gap without exact exchange is narrow or closed, as it is here, HSE06's electronic permittivity can be far off."]}, "run_times": {"this_property": ["HSE06 single point (28 atoms, 12 k-points): 21 s on 16 vCPUs (AMD EPYC).", "HSE06 DFPT permittivity and Born charges with their ground state (28 atoms, 12 k-points): 19 min on 16 vCPUs (AMD EPYC).", "r²SCAN DFPT permittivity and Born charges with their ground state (28 atoms, 12 k-points): 90 s on 16 vCPUs (AMD EPYC).", "r²SCAN DFPT permittivity and Born charges with their ground state (28 atoms, 48 k-points, further k-points of its own for the field's response): 58 s on 16 vCPUs (AMD EPYC).", "Together these used 5.9 vCPU-hours."]}}